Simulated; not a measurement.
{"what": "Modifying a surface, as before an etch: added O, on bare Al(110)", "coverage": "12 O atoms in the cell, which is 13.3 per nm², or 3/2 for each (1×1) cell of the unreconstructed face", "series": "The coverage changes, through 1, 2, 4, 6, 8, 12, 16 and 24 in the cell.", "method": "Plane-wave PAW DFT in our DFT code, with a smooth cutoff centred on 570 eV, a shifted 3×4 mesh, a dipole correction, and Gaussian smearing of 0.2 eV, extrapolated to zero. Slabs and gases were relaxed in r²SCAN+rVV10. RPBE and rev-vdW-DF2 are single points on the r²SCAN+rVV10 structures and lattice, and of those only rev-vdW-DF2 has dispersion. The cell keeps the untreated lattice, so a modified layer can be strained. Energies have no zero-point, thermal or spin–orbit terms, and none is a barrier. Each slab's energy had a search for lower electronic states, spin-polarised ones included. Each gas is the lowest of a few shapes, in each functional's own lowest spin, which needn't be the measured ground state.", "starting_surface": "Al₆₄, over 90.0 Å². The slab was cut from the bulk crystal, with 8 atomic layers. The lowest 3 are held at the bulk's places.", "search": "Basin hopping with short anneals, on the learned potentials PET-MAD-XS and PET-MAD-S (1.6), which have no spin, tried 15,812 structures, with the added atoms on the surface, in its bonds and beneath it. From the lowest, 200 more were tried on another learned potential. The lowest structures with other added elements were also tried here, first on a learned potential. The surface's own atoms could move, but none was added or lost. A structure didn't count if a molecule had come off, if two like added atoms had bonded, if one lay among the held atoms, or if it stood over 6 Å above the starting top. DFT calculated 19 of them and relaxed 3, with PET-MAD-S choosing the optimiser's steps. DFT ranked them without spin, apart from the few that had a search for lower states. The lowest in this cell needn't be the real surface's form, nor one that it can reach.", "known_errors": "This kind's check against measurements passed for structures, and missed for energies and levels. In r²SCAN+rVV10, 25 bond lengths of adatoms on metals, Si and Ge were off by a mean 1.3% (0.03 Å), and the commonest site was right in all 30 layers, though for I on Ni(100) the lowest structure was a rebuilt one, and not the measured overlayer. It overbound H, O, Cl and I on metals by a mean 12% of the bond to the free atom (0.41 eV in 14 cases, against a mark of 8%), and by 28% in the four with a halogen. On those 14, rev-vdW-DF2 erred by 12% and RPBE by 5%. They take the lowest calculated coverage, which can be below the measured one. In r²SCAN+rVV10, eight changes of a work function, ionisation energy or electron affinity were off by a mean 38% (0.51 eV, against a mark of 25%), and 11 of 12 measured signs were right. The largest error was 87% (2.6 eV), for O on diamond, where the search found a rebuilt layer that the real surface needn't have. Against nine measured enthalpies of reactions among main-group gases, the bare electronic energies were off by a mean 2% (0.16 eV) in r²SCAN+rVV10, 8% in RPBE, 5% in rev-vdW-DF2 and 2% in HSE06. Against four of tungsten's fluorides, which also lack spin–orbit coupling, r²SCAN+rVV10 overbound by a mean 7% (0.9 eV). Removal energies haven't been checked against measurements, and aren't etch rates. They can jump by several eV between coverages, with how well the hole heals. Of about 1,600 whose remaining atoms another calculation also reached, a fifth were over 10% lower with the rest in its lowest known form. RPBE's removal energies can be far below the others'. In one test each on Si, TiN and HfO₂, relaxing the slabs in RPBE at its own volume raised them by 1, 5 and 19% (up to 0.65 eV), which closed under a fifth of that difference. A second search, twice as hard and from another seed, ended over 0.05 eV a cell above or below the first in 3 of 78 plain overlayers, and in 33 of 76 rebuilt layers. Those 33 differed by a median 3% of the mean reaction energy (0.04 eV), and four by over 10%. On the same structures and one k-point, VASP differed from our DFT code by a mean 0.7% in both 173 reaction energies (0.01 eV) and 100 removal energies (0.03 eV). Lower structures can still have been missed. A rebuilt layer's shift of levels depends on the structure that its search ended in, which all the methods share. In 76 such layers a second search moved it by a mean 22% (0.24 eV) in r²SCAN+rVV10, and by up to 2 eV, with a change of sign. It moved 78 plain overlayers' shifts by a mean 4%, and seven of those by 0.05 to 0.5 eV.", "lowest_structure_in_r²SCAN+rVV10": "Back bonds broken in the cell: 44. Added atoms that lie beneath a neighbour: 5. Atoms other than H, N, O, S and halogens that lie over 1.2 Å from the starting places that they best match: 10 Al (up to 3.0 Å; 5 lifted by over 1.5 Å, and at most 2.6). With so many moved, another matching of the atoms could give far fewer broken and new bonds. New bonds among the surface's own atoms: 5 Al–Al.", "reaction_energies_eV (negative is downhill)": [{"reaction": "1/2 O₂(g) → O(surface)", "mean_from_the_starting_surface": {"r²SCAN+rVV10": -4.93, "RPBE": -4.25, "rev-vdW-DF2": -4.78}, "methods_on_its_sign": "they agree", "mean_from_8_to_12_in_the_cell": {"r²SCAN+rVV10": -5.17, "RPBE": -4.57, "rev-vdW-DF2": -5.05}}, {"reaction": "O(g) → O(surface)", "mean_from_the_starting_surface": {"r²SCAN+rVV10": -7.76, "RPBE": -7.15, "rev-vdW-DF2": -7.87}, "methods_on_its_sign": "they agree"}, {"reaction": "H₂O(g) → O(surface) + H₂(g)", "mean_from_the_starting_surface": {"r²SCAN+rVV10": -2.44, "RPBE": -1.89, "rev-vdW-DF2": -2.36}, "methods_on_its_sign": "they agree"}], "taking_off_an_atom": {"about": "The energy to take one atom of the surface into the gas, alone or with ligands from within 5 Å. PET-MAD-S ranked up to 12 unlike atoms that have enough within that reach, mostly with only their own and the nearest others, and DFT relaxed what the easiest of those left behind. That had no further search, so each value is an upper bound on its reaction's energy in this cell. A lone atom was taken from a modified site. Bonds and moves are net changes, since a like atom can drop into the hole. Only these products were tried.", "from_this_surface": [{"leaves_as": "Al(g)", "its_unpaired_electrons_in_r²SCAN+rVV10": 1, "energy_eV": {"r²SCAN+rVV10": 4.59, "RPBE": 3.94, "rev-vdW-DF2": 4.04}, "methods_on_the_sign": "they agree", "bonds_cut": {"Al–Al": 8}, "atoms_tried": 11, "largest_move_of_the_rest_Å": 0.94}, {"leaves_as": "AlO(g)", "its_unpaired_electrons_in_r²SCAN+rVV10": 1, "energy_eV": {"r²SCAN+rVV10": 7.39, "RPBE": 6.17, "rev-vdW-DF2": 6.53}, "methods_on_the_sign": "they agree", "bonds_cut": {"Al–Al": 8, "Al–O": 2}, "its_ligands": "It had none of its 1 ligand, and took 1 from other atoms.", "atoms_tried": 11, "largest_move_of_the_rest_Å": 1.08}], "from_the_starting_surface": [{"leaves_as": "Al(g)", "its_unpaired_electrons_in_r²SCAN+rVV10": 1, "energy_eV": {"r²SCAN+rVV10": 3.92, "RPBE": 3.27, "rev-vdW-DF2": 3.48}, "methods_on_the_sign": "they agree", "bonds_cut": {"Al–Al": 7}, "atoms_tried": 3, "largest_move_of_the_rest_Å": 0.09}]}, "the_modified_layer": {"about": "All in r²SCAN+rVV10, as means over each group. For the surface's own atoms, two numbers are the values before and after the modification. Bonds are judged by distance. A back bond joins two of the starting surface's atoms, other than H and terminal groups, and counts as broken once it's 25% longer or another atom has gone into it. ICOHP (more negative for a stronger covalent bond, and not a bond energy) and the bond order ICOBI come from our DFT code's own, still provisional projection, and compare only between bonds of the same elements. Bader's charges are left out where their basins are in doubt. Löwdin's depend on the projection, and show only trends.", "added_atoms": [{"atoms": "5 O, bonded to 3 Al, with at least one of those over 0.6 Å above it", "height_over_those_Å": -0.04, "Bader_charge_e": -1.78, "Löwdin_charge_e": -0.84, "O–Al": {"length_Å": 1.804, "range_Å": [1.77, 1.84], "ICOHP_eV": -5.39, "ICOBI": 0.51}}, {"atoms": "4 O, bonded to 3 Al", "height_over_those_Å": 0.53, "Bader_charge_e": -1.74, "Löwdin_charge_e": -0.85, "O–Al": {"length_Å": 1.82, "range_Å": [1.78, 1.86], "ICOHP_eV": -5.35, "ICOBI": 0.52}}, {"atoms": "3 O, bonded to 2 Al", "height_over_those_Å": 0.55, "Bader_charge_e": -1.7, "Löwdin_charge_e": -0.86, "O–Al": {"length_Å": 1.69, "ICOHP_eV": -7.51, "ICOBI": 0.8}}], "lowest_and_highest_added_atom_over_the_starting_top_Å": [0.35, 2.93], "mean_distance_to_the_nearest_like_added_atom_Å": {"O": 2.62}, "the_surface's_atoms": [{"atoms": "5 Al, bonded to 1 O of the added atoms", "rise_Å": 0.17, "Bader_charge_e": [0.02, null], "change_of_Löwdin_charge_e": 0.37, "back_bonds_an_atom": {"before": 9.4, "kept": 5.2, "broken": 4.2, "new": {"Al": 1.2}}, "kept_back_bonds": {"to": "Al", "length_Å": [2.823, 2.816], "ICOHP_eV": [-1.81, -2.27], "ICOBI": [0.269, 0.339]}}, {"atoms": "1 Al, bonded to 2 O of the added atoms", "rise_Å": 0.61, "Bader_charge_e": [-0.07, 1.99], "change_of_Löwdin_charge_e": 0.84, "back_bonds_an_atom": {"before": 7.0, "kept": 2.0, "broken": 5.0}, "kept_back_bonds": {"to": "Al", "length_Å": [2.777, 2.636], "ICOHP_eV": [-2.09, -3.77], "ICOBI": [0.334, 0.558]}}, {"atoms": "2 Al, bonded to 3 O of the added atoms", "rise_Å": 1.16, "Bader_charge_e": [0.0, null], "change_of_Löwdin_charge_e": 0.98, "back_bonds_an_atom": {"before": 9.0, "kept": 3.0, "broken": 6.0, "new": {"Al": 1.0}}, "kept_back_bonds": {"to": "Al", "length_Å": [2.813, 2.978], "ICOHP_eV": [-2.12, -1.7], "ICOBI": [0.34, 0.252]}}, {"atoms": "5 lifted Al, bonded to 4 O of the added atoms", "rise_Å": 2.11, "Bader_charge_e": [-0.04, 2.57], "change_of_Löwdin_charge_e": 1.36, "back_bonds_an_atom": {"before": 7.8, "kept": 2.8, "broken": 5.0, "new": {"Al": 0.2}}, "kept_back_bonds": {"to": "Al", "length_Å": [2.805, 2.831], "ICOHP_eV": [-2.41, -0.7], "ICOBI": [0.407, 0.037]}}], "broken_back_bonds_in_the_cell": 44}, "levels_eV": {"work_function_before_and_after": {"r²SCAN+rVV10": [4.18, 4.38], "RPBE": [4.03, 4.21], "rev-vdW-DF2": [4.26, 4.51]}, "its_change": {"r²SCAN+rVV10": 0.2, "RPBE": 0.18, "rev-vdW-DF2": 0.25}}, "other_structures": {"others_that_r²SCAN+rVV10_relaxed_to_within_0.01_to_0.2_eV_a_cell": 0, "some_with_other_sites_or_bonds (which needn't be the next lowest)": [{"r²SCAN+rVV10_energy_above_this_one_eV_a_cell": 2.95, "added_atoms": "8 O bonded to 3 Al; 4 O bonded to 2 Al. Broken bonds of the surface's own: 0. New ones: 4."}]}, "structure": {"about": "Relaxed in r²SCAN+rVV10, in Cartesian Å, and without its 40 deepest atoms.", "cell": [[11.281, 0.0, 0.0], [0.0, 7.977, 0.0], [0.0, 0.0, 29.0]], "added": ["O 2.85 4.02 14.74", "O 0.03 2.44 14.52", "O 5.50 2.46 14.28", "O 8.50 3.75 14.00", "O 5.84 4.90 13.79", "O 0.12 4.67 13.42", "O 0.36 7.61 13.26", "O 1.71 2.32 12.67", "O 10.24 2.15 12.25", "O 3.99 3.75 12.24", "O 6.80 2.19 12.21", "O 4.07 1.04 12.17"], "others": ["Al 1.40 3.52 14.02", "Al 4.37 3.84 13.99", "Al 10.09 3.40 13.58", "Al 6.90 3.43 13.56", "Al 0.30 1.30 13.13", "Al 5.61 1.09 13.10", "Al 6.05 6.42 12.81", "Al 0.20 6.14 12.42", "Al 3.05 2.39 11.53", "Al 4.02 7.52 11.20", "Al 4.35 4.97 10.98", "Al 9.91 2.04 10.49", "Al 7.07 5.93 10.47", "Al 7.15 2.05 10.47", "Al 9.84 5.98 10.40", "Al 1.79 6.00 10.30", "Al 8.48 0.04 9.15", "Al 2.81 3.68 9.12", "Al 8.51 3.98 9.10", "Al 5.69 0.05 9.09", "Al 11.28 0.07 9.09", "Al 0.03 3.97 9.04", "Al 2.77 0.23 9.00", "Al 5.71 3.92 8.98"]}, "run_times": ["r²SCAN+rVV10 relaxation of the starting surface in our DFT code, with other functionals' single points (64 atoms): 290 s on 16 vCPUs (AMD EPYC).", "r²SCAN+rVV10 relaxations of a gas in our DFT code, with other functionals' single points, 6 runs (1 to 3 atoms): 29 to 1,029 s each on 8 vCPUs (AMD EPYC).", "relaxations with the treatment undone, on the learned potential PET-MAD-S (1.6): 60 s on 32 vCPUs (AMD EPYC 9755).", "r²SCAN+rVV10 relaxations of the surfaces that products leave behind, in our DFT code, with other functionals' single points, 2 runs (63 to 75 atoms): 539 to 1,449 s each on 32 vCPUs (AMD EPYC, Intel Xeon).", "basin hopping on the learned potentials PET-MAD-XS and PET-MAD-S (1.6), 2 runs (76 atoms): 1,742 to 1,786 s each on 16 vCPUs (AMD EPYC, Intel Xeon).", "random changes to structures, with no calculation: 7 s on 4 vCPUs (AMD EPYC).", "relaxations with a learned potential, and not DFT, 2 runs (76 atoms): 2 to 25 s each on one shared H100.", "r²SCAN+rVV10 relaxations of a coverage's candidates in our DFT code, with other functionals' single points (76 atoms): 1,574 s on 32 vCPUs (AMD EPYC)."]}